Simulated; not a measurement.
{"formula": "TlYCu2F8", "space_group": "I422", "property": "relaxed structure and formation energy", "method": {"name": "r²SCAN+U (U = 3 eV on Cu)", "program": "our DFT code", "known_error": "On oxides, oxysalts and halides of mono- and divalent Cu in our tests, each left out of the fit of its elements' energies, it missed measured formation enthalpies by 0.02 eV per atom on average. Its competing phases and elements may have used any of our builds. Put on one zero, their energies agreed within 0.13 meV per atom in nine of ten, but about one magnetic run in fifty ended in another state."}, "notes": ["A learned potential took the relaxation's first steps, and DFT finished it. No distortion of lower symmetry was looked for, except any that an order of spins or orbitals brings, so the crystal may be unstable against one.", "The values with spin–orbit coupling rest on a further run, with no atom moved and the spins started along c. All the others leave it out. In our tests on six compounds, our DFT code and VASP differed by 0.01 eV per atom on average in the coupling's effect on the formation energy.", "The hull is built from a list of measured and predicted phases of these elements, in the same method. Most of those were relaxed by a learned potential and then loosely by DFT, which in a few left the potential's cell as it was.", "The energies of the metals with a U, and of O₂, F₂ and Cl₂, each have a shift that is fitted to measured formation enthalpies.", "Through its 8 F, Tl shares edges with 4 Y, and corners with 8 Cu. Through its 8 F, Y shares edges with 4 Tl, and corners with 8 Cu. Through its 4 F, Cu shares corners with 4 Tl and 4 Y.", "Our list of phases has no other structure of this formula, so none was compared.", "Its gap is called direct or indirect in the zone of the magnetic cell, which is twice as large as the crystal's primitive cell and folds its bands.", "In our tests on five chlorides and bromides, the gap in r²SCAN with a U was up to 1.5 eV too narrow. We have tested no fluoride, whose gap may be several eV too narrow.", "r²SCAN+U can choose the wrong magnetic order, or give one to a crystal that really has none.", "Where Cu is beyond divalent, the gap and the moments can be false: r²SCAN with a U gave both to LaCuO₃, whose films are paramagnetic metals (Wang et al., arXiv:2504.07369, 2025)."], "caution": "Some of these results are doubtful; see the notes after them.", "values": {"formation_energy_eV_per_atom": -2.74, "energy_above_hull_meV_per_atom": 38, "band_gap_eV": 2.42, "gap_is_direct": true, "least_direct_gap_eV": 2.42, "density_g_per_cm3": 5.51, "volume_Å3_per_atom": 14.37, "magnetic_order": "antiferromagnetic", "kind_of_order_is_decided_in_this_method": false, "net_moment_μB_per_formula_unit": 0.0, "formation_energy_with_spin_orbit_eV_per_atom": -2.723, "band_gap_with_spin_orbit_eV": 2.41, "dimensions_of_bonding": 3, "is_polar": false, "nearest_neighbours_Å": {"Cu–F": 1.89, "Y–F": 2.28, "Tl–F": 2.76}, "neighbours": {"Tl": "8 F at 2.76 Å", "Y": "8 F at 2.28 Å [YF₈ square antiprism]", "Cu": "4 F at 1.89 Å [CuF₄, with angles of 88, 94 and 162°]", "F": "1 Cu at 1.89 Å, 1 Y at 2.28 Å and 1 Tl at 2.76 Å"}, "shortest_distances_of_other_pairs_Å": {"Tl–Cu": 3.87, "Y–Cu": 3.87}, "lowest_mixture_of_other_formulas": [{"formula": "TlCuF3", "space_group": "I4/mcm", "share_of_atoms": 0.417, "formation_energy_eV_per_atom": -1.937, "structure_is_from": "our own calculations"}, {"formula": "YF3", "space_group": "Pnma", "share_of_atoms": 0.333, "formation_energy_eV_per_atom": -4.502, "structure_is_from": "the Materials Project"}, {"formula": "CuF2", "space_group": "P2_1/c", "share_of_atoms": 0.25, "formation_energy_eV_per_atom": -1.878, "structure_is_from": "the Materials Project"}], "energy_above_that_mixture_meV_per_atom": 38}, "structure": {"cell": {"a": 5.821, "c": 10.18}, "sites": [["Tl", "2a", 0, 0, 0], ["Y", "2b", 0, 0, 0.5], ["Cu", "4d", 0, 0.5, 0.25], ["F", "16k", 0.1291, 0.2999, 0.6236]], "relaxed_in": "r²SCAN+U (U = 3 eV on Cu)", "before_relaxation": {"source": "a calculated one, made by putting other elements into a structure from the Materials Project or the Crystallography Open Database and relaxing it with the learned potential PET-OMat", "space_group": "I422", "cell": {"a": 5.901, "c": 10.267}, "sites": [["Tl", "2a", 0, 0, 0], ["Y", "2b", 0, 0, 0.5], ["Cu", "4d", 0, 0.5, 0.25], ["F", "16k", 0.1282, 0.2998, 0.6229]]}}, "notes_on_the_results": {"notes": ["The lowest orders that were compared lie within 1 meV per magnetic atom of each other, so in this method the crystal would order only below about 10 K, if at all, unless other pairs of spins couple more strongly.", "The formation energy is relative to hcp Tl, hcp Y (ferromagnetic in r²SCAN, unlike the real metal; the moments lower that metal by about 40 meV per Y atom), Cu's fitted energy and F₂'s fitted energy.", "The magnetic order is undecided, since the lowest states are too close to rank with confidence.", "The gap depends on the order: in r²SCAN+U and on the same k-points, another state, with a net moment of 2.0 μB per formula unit, has a gap that is 0.14 eV narrower.", "Occupations of the d shells' natural orbitals, out of 1 for each spin, with U = 3 eV on Cu: Cu, majority 1.00 × 2, 0.99 × 2, 0.98 and minority 1.00 × 2, 0.99, 0.98, 0.22.", "The electrons with a U may settle in several states, and this is the lowest that a search found in this cell."]}, "run_times": {"relaxation_and_ground_state": ["The learned potential PET-MAD, first guess at the structure, which DFT may not use (12 atoms): 8 s on 4 vCPUs (AMD EPYC).", "Our DFT code, r²SCAN+U single point, 12 runs: from 6 s (12 atoms, 32 k-points, light settings) to 34 s (24 atoms, 16 k-points, spin-polarised, light settings) on 4 vCPUs (Intel Xeon), summing to 3.8 min.", "Our DFT code, r²SCAN+U single point (24 atoms, 32 k-points, spin-polarised, light settings): 15 s on 16 vCPUs (Intel Xeon).", "Our DFT code, r²SCAN+U search for the lowest filling of the orbitals, 2 runs (spin-polarised, light settings): 14 s (12 atoms, 16 k-points) and 15 s (24 atoms, 8 k-points) on 4 vCPUs (Intel Xeon).", "Our DFT code, r²SCAN+U relaxation (12 atoms, 75 k-points, spin-polarised, 5 steps): 26 s on 4 vCPUs (Intel Xeon).", "Our DFT code, r²SCAN+U relaxation, 3 runs (spin-polarised, 2 steps): from 12 s (12 atoms, 245 k-points) to 32 s (24 atoms, 128 k-points) on 16 vCPUs (Intel Xeon), summing to 57 s.", "Our DFT code, r²SCAN+U single point with band energies, 2 runs (24 atoms, 128 k-points, spin-polarised): 31 s (bands at 4 k-points) and 41 s (bands at 42 k-points) on 16 vCPUs (Intel Xeon).", "Our DFT code, r²SCAN+U single point with band energies (24 atoms, 16 k-points, bands at 10 k-points, spin-polarised): 49 s on 4 vCPUs (Intel Xeon).", "Our DFT code, r²SCAN+U+SOC single point with band energies (24 atoms, 16 k-points, bands at 10 k-points): 25 s on 16 vCPUs (Intel Xeon).", "Together these used 68 vCPU-minutes."]}}